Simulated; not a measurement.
{"formula": "AgTeCl", "space_group": "C2/m", "property": "relaxed structure and formation energy", "method": {"name": "r²SCAN+rVV10", "program": "dft", "known_error": "On layered crystals in our tests, it missed measured formation enthalpies by 0.08 eV per atom and volumes by 1.9% on average. Its competing phases and elements may have used any of our builds. Put on one zero, their energies agreed within 0.13 meV per atom in nine of ten, but about one magnetic run in fifty ended in another state."}, "notes": ["A learned potential took the relaxation's first steps, and DFT finished it. No distortion of lower symmetry was looked for, except any that an order of spins or orbitals brings, so the crystal may be unstable against one.", "The values with spin–orbit coupling rest on a further run, with no atom moved. All the others leave it out.", "The hull is built from a list of measured and predicted phases of these elements, in the same method. Most of those were relaxed by a learned potential and then loosely by DFT, which in a few left the potential's cell as it was.", "In our tests the cohesive energies of 22 transition metals missed by 0.4 eV per atom on average, and a compound carries its elements' errors in proportion.", "The states at the Fermi level are averaged over about 0.1 eV.", "The formation energy is relative to fcc Ag, trigonal Te and Cl₂ molecules.", "Our list of phases has no other structure of this formula, so none was compared."], "values": {"formation_energy_eV_per_atom": -0.343, "energy_above_hull_meV_per_atom": 110, "cohesive_energy_eV_per_atom": 2.67, "band_gap_eV": 0.0, "states_at_fermi_level_per_eV_per_atom": 0.34, "unenhanced_sommerfeld_coefficient_mJ_per_K2_per_mol_of_atoms": 0.8, "density_g_per_cm3": 5.21, "volume_Å3_per_atom": 28.78, "magnetic_order": "none", "formation_energy_with_spin_orbit_eV_per_atom": -0.342, "band_gap_with_spin_orbit_eV": 0.0, "states_at_fermi_level_with_spin_orbit_per_eV_per_atom": 0.33, "dimensions_of_bonding": 2, "is_polar": false, "nearest_neighbours_Å": {"Ag–Cl": 2.54, "Te–Te": 2.7}, "neighbours": {"Ag": "2 Cl at 2.54 Å and 2 Te at 2.73 Å [AgCl₂Te₂ square, angles 83 to 96°]", "Te": "1 Te at 2.70 Å and 2 Ag at 2.73 Å", "Cl": "2 Ag at 2.54 Å (93° apart)"}, "shortest_distances_of_other_pairs_Å": {"Ag–Ag": 3.68}, "lowest_mixture_of_other_formulas": [{"formula": "AgTe2Cl", "space_group": "P2_1/c", "share_of_atoms": 0.667, "formation_energy_eV_per_atom": -0.343, "structure_is_by_analogy": true}, {"formula": "AgCl", "space_group": "Fm-3m", "share_of_atoms": 0.333, "formation_energy_eV_per_atom": -0.673, "structure_is_from": "the Materials Project"}], "energy_above_that_mixture_meV_per_atom": 110}, "structure": {"cell": {"a": 8.987, "b": 7.761, "c": 4.968, "beta": 94.73}, "sites": [["Ag", "4g", 0, 0.2368, 0], ["Te", "4i", 0.3925, 0, 0.2936], ["Cl", "4i", 0.1412, 0, 0.7764]], "relaxed_in": "r²SCAN+rVV10", "before_relaxation": {"source": "a calculated one from the Alexandria database", "space_group": "C2/m", "cell": {"a": 9.857, "b": 7.923, "c": 4.965, "beta": 91.3}, "sites": [["Ag", "4g", 0, 0.2306, 0], ["Te", "4i", 0.4054, 0, 0.2978], ["Cl", "4i", 0.1549, 0, 0.8157]]}}, "notes_on_the_results": {"notes": ["Through its 2 Te and 2 Cl, Ag shares edges with 2 Ag.", "The strongest bonds, judged by their lengths, form layers, and the shortest contact between those is Te–Cl at 3.28 Å.", "No lower state came from starting with parallel or opposed spins."]}, "run_times": {"relaxation_and_ground_state": ["The learned potential PET-MAD, first guess at the structure, which DFT may not use (6 atoms): 13 s on 4 vCPUs (AMD EPYC).", "r²SCAN+rVV10 single point, 6 runs (6 atoms): from 12 s (54 k-points, spin-polarised) to 42 s (180 k-points, spin-polarised, light settings) on 4 vCPUs (Intel Xeon), summing to 2.1 min.", "r²SCAN+rVV10 single point, 4 runs (12 atoms, 96 k-points, spin-polarised, light settings): 11 to 16 s each on 16 vCPUs (Intel Xeon), summing to 51 s.", "r²SCAN+rVV10 relaxation, 3 runs (6 atoms): from 12 s (224 k-points, 9 steps) to 43 s (605 k-points, 7 steps) on 16 vCPUs, summing to 73 s.", "r²SCAN+rVV10 single point with band energies (6 atoms, 288 k-points, bands at 375 k-points): 17 s on 16 vCPUs (Intel Xeon).", "r²SCAN+rVV10 single point with density of states (6 atoms, 135 k-points, 1,080-point k-mesh for the density of states): 23 s on 16 vCPUs (Intel Xeon).", "r²SCAN+rVV10+SOC single point with density of states (6 atoms, 135 k-points, 1,080-point k-mesh for the density of states): 19 s on 16 vCPUs (AMD EPYC).", "Together these used 58 vCPU-minutes."]}}